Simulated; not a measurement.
{"formula": "Ca2MgSi2O7", "space_group": "P-42_1m", "property": "the electronic and static permittivities, Born charges and optical vibrations at Γ", "method": {"name": "the dielectric response, starting from the crystal as relaxed in HSE06", "program": "our DFT code", "run_in": "HSE06", "as_run": ["Our DFT code calculated the response to a field and the vibrations at Γ by perturbation theory in HSE06, for the relaxed crystal. The force constants come from a coarser k-mesh than usual, and are corrected by the change that r²SCAN shows between the two."], "by_quantity": ["birefringence: HSE06, of the electrons alone, at long wavelengths; in size", "refractive index: HSE06, of the electrons alone, at long wavelengths"], "in_general": "Perturbation theory gives the electronic permittivity and, except in most magnets, the Born charges. Where it can't take the ground state's functional, another stands in. Harmonic vibrations give the ions' part. Against measurements, r²SCAN's electronic permittivity was typically 5% off (HSE06's 2%), at worst 31% high or 66% low, and the top frequency 3%. Across 120 crystals, r²SCAN's static permittivity was typically 4% off below 20, and 21% above. Our DFT code gives the electrons' response and force constants. A repeat uses VASP. Our own scripts take slopes where runs give only forces or Berry phases, impose symmetry and sum rules, find the modes, and apply Gonze and Lee's formulas."}, "notes": ["Our DFT code calculated the response to a field and the vibrations at Γ by perturbation theory in HSE06, for the relaxed crystal. The force constants come from a coarser k-mesh than usual, and are corrected by the change that r²SCAN shows between the two."], "caution": "Some of these results are doubtful; see the notes after them.", "structure": {"cell": {"a": 7.834, "c": 5.006}, "sites": [["Ca", "4e", 0.1697, 0.6697, 0.4969], ["Mg", "2a", 0, 0, 0], ["Si", "4e", 0.3594, 0.8594, 0.0688], ["O", "2c", 0, 0.5, 0.8148], ["O", "4e", 0.3576, 0.8576, 0.7496], ["O", "8f", 0.082, 0.1851, 0.7827]], "relaxed_in": "HSE06", "starting_structure": "a calculated one from the Materials Project"}, "values": {"electronic_permittivity": 2.65, "static_permittivity": 11.5, "refractive_index": 1.627, "birefringence": 0.009, "lowest_optical_vibration_at_Γ_in_cm⁻¹": 14, "highest_vibration_at_Γ_without_the_longitudinal_shift_in_cm⁻¹": 1029, "highest_vibration_at_Γ_with_the_longitudinal_shift_in_cm⁻¹": 1105}, "notes_on_the_results": {"notes": ["Electronic permittivity ε∞, with the ions held: 2.64 in the plane of a and b and 2.67 along c, with a mean of 2.65. Well below the gap and above the vibrations, the mean gives a refractive index of 1.627, and the birefringence is 0.009, with the higher index for a field along c.", "Born charges in e, as means over directions: Ca +2.39 (principal values +2.10, +2.39 and +2.70), Mg +1.94 (principal values +1.61, +2.10 and +2.10), Si +2.83, O1 −1.88 (principal values −2.79, −1.53 and −1.31), O2 −1.76 (principal values −2.24, −1.61 and −1.42), O3 −1.75 (principal values −2.03, −1.69 and −1.53).", "Static permittivity, with the ions free and the cell held: 13.7 in the plane of a and b and 7.25 along c, with a mean of 11.5. Of the 8.88 that the ions add to the mean, 4.86 comes from the vibration at 119 cm⁻¹ (kinetic energy 47% Ca and 44% O). The lowest vibration that adds 0.1 or more is at 63 cm⁻¹ (54% O and 32% Ca), and adds 0.60. The polar vibrations' mean frequency, weighted by what each adds and taken over inverse squares, is 127 cm⁻¹.", "Optical vibrations at Γ, without the longitudinal shift, run from 14 to 1029 cm⁻¹, and number 69. The lowest one's kinetic energy is 50% Ca and 46% O, and the highest one's 74% O and 25% Si. With the field that a long polar wave brings, the highest frequency in any direction is 1105 cm⁻¹, and that vibration's kinetic energy is 52% O and 48% Si.", "The lowest frequency is too near zero to tell whether the crystal would distort, since for such a vibration a real one under 20 cm⁻¹ can't be told from an imaginary one."], "on_the_method": {"caveats": ["The lowest frequency is too near zero to tell whether the crystal would distort, since for such a vibration a real one under 20 cm⁻¹ can't be told from an imaginary one."]}}, "run_times": {"this_calculation": ["Our DFT code, HSE06 DFPT Γ-point phonons with their ground state (24 atoms, 16 k-points): 31 min on 16 vCPUs (Intel Xeon).", "Our DFT code, r²SCAN DFPT Γ-point phonons with their ground state, 2 runs (24 atoms): 2.1 min (16 k-points) and 4.5 min (45 k-points) on 16 vCPUs (AMD EPYC).", "Our DFT code, HSE06 single point (24 atoms, 8 k-points): 18 s on 16 vCPUs (AMD EPYC).", "Our DFT code, HSE06 DFPT permittivity and Born charges with their ground state (24 atoms, 8 k-points): 2.2 min on 16 vCPUs (AMD EPYC).", "Together these used 11 vCPU-hours."]}}